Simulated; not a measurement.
{"material": "Fm-3m Cu(111) on Fm-3m Ag(111)", "family": "joints between two conductors", "design": {"substrate": "Ag", "film": "Cu", "fit": 1}, "method": "One abrupt interface between two stoichiometric slabs in vacuum, at 0 K, with the film strained to the substrate. Each crystal was relaxed beforehand in r²SCAN+rVV10 in VASP. The learned potential PET-MAD ranked its faces and endings, and with D3 chose the arrangement, and but for a ferromagnet set the film's thinning and inner displacements and each slab's far face, which DFT holds as they are. r²SCAN+rVV10 in our DFT code (PAW, 480 eV, dipole correction) relaxed up to 6 Å on each side of the interface, and the same atoms of each slab alone, for up to three pairs of endings. The values are those of the pair with the highest work of separation less what its two cuts cost in the potential.", "check_against_measurements": {"summary": "The works were compared with published values for 30 pairs. The 6 pairs of solid elements, whose values rest on estimated surface energies, were 0.27 J/m² off (root mean square), but the 24 of a metal on a carbide, nitride or boride, mostly measured as liquid drops and then raised by 28% (the median by which the solid metals' calculated surface energies exceed their liquids' measured surface tensions), were 1.3 J/m² too high on average, and their differences hardly beat predicting none (1.15 against 1.26 J/m²). The work functions of 41 faces, nearly all of elements, were 0.31 eV off, and 0.11 eV too low on average. Works between other compounds, and the distance, are unchecked. About a fifth of the library was added after this comparison: most of its magnets, ordered alloys and semimetals, every crystal of over 24 atoms, and those with Pr, Nd or a noble gas.", "properties": {"work of separation": {"bar": "missed, with an error in a change of 1.18 J/m², against a bar of 0.45 and 1.44 for predicting no change", "least_change_taken_as_resolved": "1.45 J/m²"}, "contact potential": {"bar": "missed, with an error in a change of 0.41 eV, against a bar of 0.30 and 0.82 for predicting no change", "least_change_taken_as_resolved": "0.45 eV"}}}, "warnings": ["Nothing tests whether the two crystals would react, or whether this interface could be grown. Other faces, endings or oxygen contents can give very different values."], "substrate": {"formula": "Ag", "space_group": "Fm-3m", "lattice_lengths_A": [4.083, 4.083, 4.083], "face": "(111)", "cells_in_the_ending": 1, "outer_planes_before_relaxing": "Ag, Ag at 2.4 Å", "bare_work_function_eV": 4.51}, "film": {"formula": "Cu", "space_group": "Fm-3m", "lattice_lengths_A": [3.569, 3.569, 3.569], "face": "(111)", "cells_in_the_ending": 1, "outer_planes_before_relaxing": "Cu, Cu at 2.1 Å", "bare_work_function_eV": 4.95}, "fit": "4 cells of Cu(111) on 3 of Ag(111), with [1-10] along [1-21], in 21.7 Å² and 39 atoms; the film is strained by −0.9% and −0.9% in the plane and +0.6% along its normal", "values": {"work_of_separation_J_per_m2": 2.64, "shortest_distance_across_A": 2.5, "contact_potential_eV": 0.44}, "standard_errors": {}, "definitions": {"work_of_separation_J_per_m2": "The energy to part the interface into two relaxed slabs, with the film still strained.", "shortest_distance_across_A": "The shortest distance between an atom of the substrate and one of the film.", "contact_potential_eV": "The film's work function less the substrate's, on the bare faces that join."}, "search": ["the learned potential PET-MAD, with D3's dispersion, relaxed 32 placings, and has a work of separation of 2.81 J/m² for this one"], "other_endings": [], "bonding": "shortest distance across 2.50 Å (Cu–Ag, the film's atom first); contacts within 1.17 times their covalent radii and 0.7 Å of both atoms' shortest: Cu–Ag 32.3 per nm² at 2.50–2.71 Å", "structure": {"cell_A": [[0.0, 5.0, 0.0], [-4.33, -2.5, 0.0], [0.0, 0.0, 35.84]], "symbols": "Ag Ag Ag Ag Ag Ag Ag Ag Ag Ag Ag Ag Ag Ag Ag Cu Cu Cu Cu Cu Cu Cu Cu Cu Cu Cu Cu Cu Cu Cu Cu Cu Cu Cu Cu Cu Cu Cu Cu", "substrate_atoms": 15, "positions_from_the_learned_potential_A": [[-2.89, 1.67, 6.93], [-2.89, -0.0, 9.28], [-1.44, 0.83, 11.63], [-2.89, 1.67, 13.98], [-2.9, 0.01, 16.34], [-4.33, -0.83, 6.93], [-4.33, 2.5, 9.28], [-2.89, 3.33, 11.63], [-0.01, 1.68, 13.99], [-0.01, 0.01, 16.29], [-1.44, 4.17, 6.93], [-1.44, 2.5, 9.28], [0.0, 3.33, 11.63], [-1.45, -0.83, 13.98], [-1.46, 2.51, 16.34], [-0.75, 3.77, 28.91], [-1.47, 0.02, 26.87], [-2.19, -1.23, 24.83], [-0.74, 3.77, 22.77], [-1.48, 0.02, 20.73], [-2.19, -1.24, 18.62], [-0.75, 1.27, 28.91], [-1.47, 2.52, 26.87], [-2.19, 1.27, 24.83], [-0.74, 1.27, 22.77], [-1.47, 2.52, 20.69], [-2.18, 1.26, 18.62], [-2.91, 2.52, 28.91], [-3.64, -1.23, 26.87], [-0.02, 0.02, 24.83], [-2.9, 2.52, 22.77], [-3.63, -1.22, 20.73], [-0.02, 0.01, 18.78], [-2.91, 0.02, 28.91], [-3.64, 1.27, 26.87], [-0.02, 2.52, 24.83], [-2.91, 0.02, 22.79], [-3.63, 1.26, 20.74], [-0.02, 2.51, 18.62]], "relaxed_positions_A": [[-2.89, 1.67, 6.93], [-2.89, -0.0, 9.28], [-1.44, 0.83, 11.63], [-2.88, 1.66, 13.98], [-2.88, 0.01, 16.35], [-4.33, -0.83, 6.93], [-4.33, 2.5, 9.28], [-2.89, 3.33, 11.63], [0.0, 1.68, 13.98], [0.0, 0.0, 16.28], [-1.44, 4.17, 6.93], [-1.44, 2.5, 9.28], [0.0, 3.33, 11.63], [-1.45, -0.84, 13.98], [-1.44, 2.51, 16.35], [-0.76, 3.73, 28.95], [-1.49, -0.02, 26.9], [-2.2, -1.26, 24.86], [-0.75, 3.75, 22.79], [-1.47, 0.02, 20.74], [-2.18, -1.23, 18.64], [-0.76, 1.23, 28.95], [-1.49, 2.48, 26.9], [-2.2, 1.24, 24.86], [-0.75, 1.25, 22.79], [-1.46, 2.52, 20.7], [-2.17, 1.27, 18.64], [-2.93, 2.48, 28.95], [-3.65, -1.27, 26.9], [-0.04, -0.01, 24.86], [-2.91, 2.5, 22.79], [-3.62, -1.22, 20.74], [-0.01, 0.02, 18.78], [-2.93, -0.02, 28.95], [-3.65, 1.23, 26.9], [-0.04, 2.49, 24.86], [-2.92, 0.0, 22.81], [-3.62, 1.26, 20.74], [-0.01, 2.53, 18.64]], "largest_force_eV_per_A": 0.011}, "run_times": ["structure search with the learned potential PET-MAD and D3 (39 atoms): 49 s on 16 vCPUs (AMD EPYC).", "r²SCAN+rVV10 relaxation of a slab in our DFT code, 3 runs (15 to 39 atoms): 16 to 41 s each on 16 vCPUs (AMD EPYC).", "r²SCAN+rVV10 single point of a slab in our DFT code, 3 runs (15 to 39 atoms): 22 to 166 s each on 16 vCPUs (AMD EPYC)."]}